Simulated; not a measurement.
{"formula": "LiNbO3", "space_group": "R3c", "property": "relaxed structure and ground state", "method": {"name": "r²SCAN+rVV10", "program": "dft", "in_general": "The crystal is relaxed with density functional theory in a plane-wave PAW code, using r²SCAN+rVV10, with spin. That is r²SCAN, a meta-GGA functional, with the nonlocal rVV10 term for dispersion forces. DFT starts from a learned potential's guess (PET-MAD or PET-OMat) where that lies near the starting structure, and from the starting structure too where the guess goes far. A few collinear magnetic orders are tried wherever a moment survives, and the relaxation keeps the starting symmetry unless such an order lowers it. All this is at 0 K, for perfectly ordered crystals, without zero-point energy, spin–orbit coupling or a Hubbard U."}, "values": {"volume_Å3_per_atom": 10.46, "density_g_per_cm3": 4.7, "formation_energy_eV_per_atom": -2.834, "cohesive_energy_eV_per_atom": 6.22, "band_gap_eV": 4.0, "least_direct_gap_eV": 4.09, "magnetic_order": "none"}, "structure": {"cell": {"a": 5.116, "c": 13.84}, "sites": [["Li", "6a", 0, 0, 0], ["Nb", "6a", 0, 0, 0.2174], ["O", "18b", 0.0428, 0.3445, 0.2806]], "relaxed_in": "r²SCAN+rVV10", "starting_structure": "a measured one from the Crystallography Open Database", "before_relaxation": {"space_group": "R3c", "cell": {"a": 5.151, "c": 13.865}, "sites": [["Li", "6a", 0, 0, 0], ["Nb", "6a", 0, 0, 0.2171], ["O", "18b", 0.0478, 0.3428, 0.2812]]}}, "measured": ["Measured at 300 K: a = 5.151 Å and c = 13.865 Å (Boysen and Altorfer, Acta Crystallographica B, 1994; COD 2101175). The relaxed volume is 1.5% smaller. In the measured cell, the relaxed fractional coordinates put every atom within 0.04 Å of its measured place."], "notes_on_the_results": {"notes": ["Relaxed LiNbO₃: space group R3c, 10 atoms in the primitive cell, 10.46 Å³ per atom, 4.70 g/cm³", "Neighbours: Li has 6 O (3 at 2.03 and 3 at 2.23 Å) [LiO₆ octahedron, angles 75 to 108°]. Nb has 6 O (3 at 1.88 and 3 at 2.13 Å) [NbO₆ octahedron, uneven bonds, angles 80 to 100°]. O has 2 Nb at 1.88 and 2.13 Å and 2 Li at 2.03 and 2.23 Å. The shortest Li–Nb distance is 3.01 Å, Li–Li 3.75 Å and Nb–Nb 3.75 Å.", "Formation energy: −2.834 eV per atom, from bcc Li (space group Im-3m), bcc Nb (space group Im-3m) and O₂ molecules.", "Magnetism: no moments survive from a start with parallel spins.", "Band gap (r²SCAN+rVV10): 4.00 eV, indirect, from a point near k = (0, 0, 0.44) to a point near k = (0.24, 0.38, 1). The least direct gap is 4.09 eV, at Γ. Here k is in the reciprocal axes of the conventional cell."]}, "run_times": {"this_calculation": ["r²SCAN+rVV10 single point, 2 runs (10 atoms): 6 s (432 k-points) and 16 s (108 k-points, spin-polarised) on 4 vCPUs (AMD EPYC).", "r²SCAN+rVV10 relaxation (10 atoms, 108 k-points, 6 steps): 50 s on 4 vCPUs (Intel Xeon).", "r²SCAN+rVV10 single point with band energies, 2 runs (10 atoms, 108 k-points): 10 s (bands at 30 k-points) and 21 s (bands at 66 k-points) on 4 vCPUs.", "Together these used 6.9 vCPU-minutes."]}}